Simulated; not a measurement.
{"formula": "La6Ge2Te3S", "space_group": "C2/m", "property": "relaxed structure and formation energy", "method": {"name": "r²SCAN+rVV10", "program": "dft"}, "notes": ["A learned potential took the relaxation's first steps, and DFT finished it. No distortion of lower symmetry was looked for, except any that an order of spins or orbitals brings, so the crystal may be unstable against one.", "The values with spin–orbit coupling rest on a further run, with no atom moved. All the others leave it out.", "The hull is built from a list of measured and predicted phases of these elements, in the same method. Most of those were relaxed by a learned potential and then loosely by DFT, which in a few left the potential's cell as it was.", "The states at the Fermi level are averaged over about 0.1 eV.", "A label such as La1 counts that element's sites, in the structure's order.", "The formation energy is relative to double hcp La, diamond Ge, trigonal Te and orthorhombic S₈.", "Our list of phases has no other structure of this formula, so none was compared."], "values": {"formation_energy_eV_per_atom": -1.731, "energy_above_hull_meV_per_atom": 17, "cohesive_energy_eV_per_atom": 5.4, "band_gap_eV": 0.0, "states_at_fermi_level_per_eV_per_atom": 0.37, "unenhanced_sommerfeld_coefficient_mJ_per_K2_per_mol_of_atoms": 0.88, "density_g_per_cm3": 6.14, "volume_Å3_per_atom": 31.4, "magnetic_order": "none", "formation_energy_with_spin_orbit_eV_per_atom": -1.729, "band_gap_with_spin_orbit_eV": 0.0, "states_at_fermi_level_with_spin_orbit_per_eV_per_atom": 0.37, "dimensions_of_bonding": 3, "is_polar": false, "nearest_neighbours_Å": {"La–Ge": 2.99, "La–S": 3.04, "La–Te": 3.27}, "neighbours": {"La1": "2 Ge at 3.03 Å, 1 S at 3.04 Å and 3 Te (2 at 3.27 and 1 at 3.28 Å)", "La2": "3 Ge (2 at 3.07 and 1 at 3.09 Å) and 3 Te (1 at 3.27 and 2 at 3.28 Å)", "La3": "1 Ge at 2.99 Å, 2 S at 3.04 Å and 3 Te at 3.28 Å", "Ge": "6 La at 2.99 to 3.09 Å [octahedron, angles 86 to 94°]", "Te1 and Te2": "6 La at 3.27 to 3.28 Å [TeLa₆ octahedron, angles 85 to 95°]", "S": "6 La at 3.04 Å [SLa₆ octahedron, angles 86 to 94°]"}, "lowest_mixture_of_other_formulas": [{"formula": "La3GeTe2", "space_group": "Fddd", "share_of_atoms": 0.75, "formation_energy_eV_per_atom": -1.658, "structure_is_from": "Alexandria"}, {"formula": "La3GeS2", "space_group": "Immm", "share_of_atoms": 0.25, "formation_energy_eV_per_atom": -2.019, "structure_is_by_analogy": true}], "energy_above_that_mixture_meV_per_atom": 17}, "structure": {"cell": {"a": 19.582, "b": 4.431, "c": 8.992, "beta": 104.97}, "sites": [["La", "4i", 0.1609, 0, 0.5973], ["La", "4i", 0.1723, 0, 0.0686], ["La", "4i", 0.4936, 0, 0.2651], ["Ge", "4i", 0.3357, 0, 0.1716], ["Te", "2a", 0, 0, 0], ["Te", "4i", 0.3338, 0, 0.6665], ["S", "2c", 0, 0, 0.5]], "relaxed_in": "r²SCAN+rVV10", "before_relaxation": {"source": "a calculated one from the Alexandria database", "space_group": "C2/m", "cell": {"a": 19.643, "b": 4.444, "c": 9.014, "beta": 104.98}, "sites": [["La", "4i", 0.1603, 0, 0.5961], ["La", "4i", 0.172, 0, 0.0686], ["La", "4i", 0.494, 0, 0.2661], ["Ge", "4i", 0.3355, 0, 0.1717], ["Te", "2a", 0, 0, 0], ["Te", "4i", 0.3335, 0, 0.6668], ["S", "2c", 0, 0, 0.5]]}}, "notes_on_the_results": {"notes": ["Through its 3 Te and 1 S, La1 shares edges with 5 La, and corners with 10 La (La–S/Te–La 85 to 180°). Through its 3 Te, La2 shares edges with 3 La, and corners with 9 La (La–Te–La 85 to 180°). Through its 3 Te and 2 S, La3 shares edges with 8 La, and corners with 9 La (La–S/Te–La 85 to 180°). That count leaves out Ge.", "No lower state came from starting with parallel spins. The first, coarse run had moments, which died in the relaxation."], "on_the_method": {"known_error": "On compounds with a large volume per atom in our tests, it missed measured formation enthalpies by 0.06 eV per atom and volumes by 1.7% on average. Its competing phases and elements may have used any of our builds. Put on one zero, their energies agreed within 0.13 meV per atom in nine of ten, but about one magnetic run in fifty ended in another state."}}, "run_times": {"relaxation_and_ground_state": ["The learned potential PET-MAD, first guess at the structure, which DFT may not use (12 atoms): 13 s on 4 vCPUs (AMD EPYC).", "r²SCAN+rVV10 single point (12 atoms, 24 k-points, spin-polarised): 23 s on 4 vCPUs (AMD EPYC).", "r²SCAN+rVV10 single point, 4 runs (12 atoms): from 8 s (96 k-points, light settings) to 22 s (288 k-points) on 16 vCPUs (AMD EPYC), summing to 59 s.", "r²SCAN+rVV10 relaxation, 2 runs (12 atoms, 108 k-points, spin-polarised, 5 steps): 29 to 30 s each on 16 vCPUs (AMD EPYC).", "r²SCAN+rVV10 single point with band energies (12 atoms, 135 k-points, bands at 196 k-points): 24 s on 16 vCPUs (AMD EPYC).", "r²SCAN+rVV10 single point with density of states (12 atoms, 80 k-points, 640-point k-mesh for the density of states): 22 s on 16 vCPUs (AMD EPYC).", "r²SCAN+rVV10+SOC single point with density of states (12 atoms, 80 k-points, 640-point k-mesh for the density of states): 1.9 min on 16 vCPUs (AMD EPYC).", "Together these used 76 vCPU-minutes."]}}